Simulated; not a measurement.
{"formula": "Ba2MnSe3", "space_group": "Pnma", "property": "electric field gradients and quadrupole couplings", "method": {"name": "r²SCAN+rVV10", "program": "dft", "known_error": "In our tests on 74 crystals, none a known magnet or with a U, 83 quadrupole couplings lay typically 10% from the measured ones, but small ones can be far off, and in four salts with nearly degenerate d orbitals Fe's Mössbauer splittings were mostly 1.6 to 3 times too large."}, "notes": ["The gradients are for atoms at rest. Vzz is the tensor's principal value of largest size. A coupling is the size of eQVzz/h, for the isotope's tabulated quadrupole moment Q (Stone, IAEA, INDC(NDS)-0833, 2021). A site's number counts its element's sites in the structure's order.", "The gradients are those of the magnetic state, whose order, uneven filling of the orbitals or slight distortion can give a site a gradient or an asymmetry that the structure's symmetry forbids. Where it makes a site's atoms differ, the largest is given. An NQR line leaves out the hyperfine field of that order, which would split it.", "The remaining notes are on the crystal's structure and ground state.", "Without a U, the gap in r²SCAN+rVV10 of a compound with moments on an open d shell can be several times too narrow.", "r²SCAN+rVV10 can choose the wrong magnetic order, or give one to a crystal that really has none."], "structure": {"cell": {"a": 9.117, "b": 4.46, "c": 17.721}, "sites": [["Ba", "4c", 0.0813, 0.25, 0.2129], ["Ba", "4c", 0.2436, 0.25, 0.9568], ["Mn", "4c", 0.1278, 0.25, 0.6336], ["Se", "4c", -0.0016, 0.25, 0.3996], ["Se", "4c", 0.1827, 0.25, 0.7731], ["Se", "4c", 0.3757, 0.25, 0.572]], "relaxed_in": "r²SCAN+rVV10", "starting_structure": "a measured one from the Crystallography Open Database"}, "values": {"sites": {"Ba1": {"Vzz_1e21_V_per_m2": -4.84, "asymmetry": 0.24, "isotope": "137Ba", "quadrupole_coupling_size_MHz": 27.6, "highest_NQR_line_MHz": 14.0}, "Ba2": {"Vzz_1e21_V_per_m2": -5.08, "asymmetry": 0.45, "isotope": "137Ba", "quadrupole_coupling_size_MHz": 29.0, "highest_NQR_line_MHz": 15.0}, "Mn": {"Vzz_1e21_V_per_m2": -1.26, "asymmetry": 0.75, "Vzz_axis": "at 33° to its shortest bond (to Se)", "isotope": "55Mn", "quadrupole_coupling_size_MHz": 10.0, "highest_NQR_line_MHz": 2.77}, "Se1": {"Vzz_1e21_V_per_m2": 9.25, "asymmetry": 0.76}, "Se2": {"Vzz_1e21_V_per_m2": 6.63, "asymmetry": 0.32}, "Se3": {"Vzz_1e21_V_per_m2": 6.09, "asymmetry": 0.15}}}, "ground_state": {"method": "r²SCAN+rVV10", "program": "dft", "energy_above_hull_meV_per_atom": 0, "magnetic_order": "antiferromagnetic"}, "notes_on_the_results": {"notes": ["By Löwdin's projections, Mn's d orbitals hold 5.38 electrons, and dxy + dx²−y² − (dxz + dyz)/2 − dz² is −0.02, with z along the axis of Vzz. These counts move charge from anions to cations, so they compare only between sites with like neighbours, and to about 0.03 electron. A positive imbalance makes Vzz more positive, but uneven p orbitals, which aren't counted, often outweigh it."]}, "run_times": {"this_property": ["r²SCAN+rVV10 single point with electric field gradients (48 atoms, 36 k-points, spin-polarised): 4.4 min on 16 vCPUs (AMD EPYC).", "r²SCAN+rVV10 single point (48 atoms, 36 k-points, spin-polarised): 6.8 min on 16 vCPUs (AMD EPYC).", "Together these used 3.0 vCPU-hours."]}}